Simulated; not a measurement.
{"material": "NbVP", "space_group": "Pnma (62)", "method": "Plane-wave PAW DFT in our DFT code, on a perfect, fully ordered crystal, which may really be disordered, or stable only at another pressure or temperature. The main method, r²SCAN, relaxed it at 0 K within its space group, and searched its primitive cell for a lower electronic or magnetic state. Its Fermi surface is in r²SCAN, PBEsol, LAK (the meta-GGA of Lebeda, Aschebrock and Kümmel), HSE06 and r²SCAN with spin–orbit coupling, all from that structure and any moments, with no further search. Spin–orbit coupling is left out unless it's named. The interpolated bands were cut into sheets at a row of energies, for a thermal mean at 295 K, and Chambers's formula was summed over the electrons' semiclassical orbits on them, without magnetic breakdown. Except in any section on phonons, the scattering isn't calculated. Every state is assumed to have either the same mean free path λ or the same relaxation time, whose size then cancels from the weak-field Hall coefficient. In r²SCAN, PBEsol, LAK, HSE06 and r²SCAN with spin–orbit coupling the sheets are the program's coarser ones, since the run with the usual ones failed. The Hall tensors for assumed scattering in r²SCAN, PBEsol, LAK, HSE06 and r²SCAN with spin–orbit coupling, at 295 K, and any bands' parts of them, come instead from further runs, in which our own code summed the weak-field limit of Chambers's formula over the sheets' triangles, with no orbits. Those sheets were cut at the usual accuracy, though in PBEsol, LAK and HSE06 without the program's optional refinement.", "definitions": "The Hall tensor R is that of E = (R B) × J, and is negative for electrons. Its mean is a third of its trace. The Hall density is 1/|eR|, from that mean, and counts the carriers only for a single round pocket. ρλ is the resistivity times an equal path, and its mean is that of the mean conductivity. The Hall mobility is the size of the mean R over the mean resistivity, so in an anisotropic metal it mixes directions. It's left out where the anisotropy is extreme, or puts it above the mobility for every choice of axes. The ballistic conductance is per area of the named plane. x lies along a, y in the plane of a and b, and z at right angles to both.", "tests": "Our tests, as shares of a Hall tensor's largest component (or of 0.5e-10 m³/C, if that is more), for assumed scattering: in the main method, finer meshes and sheets moved about 4,000 metals' tensors at 0 K by a median 0.3%, about one in 100 by over 10%, and the worst by 56%. Our own sum over the triangles stands in for the orbits where the usual sheets failed, where ρλ differs over tenfold between directions, or where the tensors at 0 and 295 K lie very far apart. In PBEsol, VASP with BoltzTraP2 repeated 131 cells of up to 8 atoms within a median 2.5% for equal paths and 5% for equal times, though a tenth were over about 20% off, and the worst 73%. The finer settings moved the mean transverse magnetoresistance at 100 T nm by a median 0.3% of itself and up to 20%, where it's over 0.001%. HSE06's k-mesh is twice as coarse as the others', and neither it nor the phonons' meshes were tested.", "lab_check": "Our Hall coefficients missed their lab check, which was fixed beforehand for equal paths. In 15 nonmagnetic compounds at room temperature, two of them silicides and none an aluminide, the main method's differed from the measured ones by a median 59%, with one sign wrong, and 5 of 14 elements' signs were wrong too. For equal times the compounds' differed by 57%, with no sign wrong. With the phonons' own scattering they differed by 39%, with no sign wrong, in the 14 that gave a value. Most of the measurements are of films or were read off figures, and three doubtful ones were left out. Other studies of three of our worst misses, which we looked for only afterwards, differ from those used by up to tenfold and lie nearer to ours, so these figures may overstate our errors up to twofold.", "series": ["Crystals in Pnma with 4 P, 4 V and 4 X in the primitive cell: Hall coefficients", "Crystals in Pnma with 4 Nb, 4 P and 4 X in the primitive cell: Hall coefficients"], "doubts": ["Some of these results are doubtful; see the notes after them."], "with_the_phonons'_scattering": "Its phonons weren't calculated, so its stability is unchecked too.", "Hall_coefficient_at_295_K_for_assumed_scattering_1e-10_m3_C": {"r²SCAN": {"equal_mean_free_paths": {"field along a": -2.79, "field along b": -1.02, "field along c": -1.06, "mean": -1.62}, "equal_relaxation_times": {"field along a": -3.06, "field along b": -2.56, "field along c": -1.97, "mean": -2.53}}, "PBEsol": {"equal_mean_free_paths": {"field along a": -2.75, "field along b": -1.1, "field along c": -1.29, "mean": -1.71}, "equal_relaxation_times": {"field along a": -3.1, "field along b": -2.34, "field along c": -1.98, "mean": -2.47}}, "LAK": {"equal_mean_free_paths": {"field along a": -2.87, "field along b": -1.06, "field along c": -1.07, "mean": -1.67}, "equal_relaxation_times": {"field along a": -3.11, "field along b": -2.72, "field along c": -2.01, "mean": -2.62}}, "HSE06": {"equal_mean_free_paths": {"field along a": -2.79, "field along b": -0.955, "field along c": -1.09, "mean": -1.61}, "equal_relaxation_times": {"field along a": -2.98, "field along b": -2.92, "field along c": -2.09, "mean": -2.67}}, "r²SCAN with spin–orbit coupling": {"equal_mean_free_paths": {"field along a": -2.78, "field along b": -1.01, "field along c": -1.11, "mean": -1.64}, "equal_relaxation_times": {"field along a": -3.01, "field along b": -2.68, "field along c": -2.1, "mean": -2.59}}}, "its_mean_for_equal_paths": {"sign": "All 5 methods with a value have it negative, though they share that assumption.", "range_across_methods_1e-10_m3_C": 0.1, "as_percent_of_their_mean_size": 6.1}, "from_that_mean": {"r²SCAN": {"sign": "as of electrons", "Hall_density_1e22_per_cm3": 3.84, "Hall_density_per_atom": 0.536, "Hall_mobility_for_each_nm_of_path_cm2_V_s": 1.4}, "PBEsol": {"sign": "as of electrons", "Hall_density_1e22_per_cm3": 3.65, "Hall_density_per_atom": 0.508, "Hall_mobility_for_each_nm_of_path_cm2_V_s": 1.49}, "LAK": {"sign": "as of electrons", "Hall_density_1e22_per_cm3": 3.74, "Hall_density_per_atom": 0.522, "Hall_mobility_for_each_nm_of_path_cm2_V_s": 1.43}, "HSE06": {"sign": "as of electrons", "Hall_density_1e22_per_cm3": 3.87, "Hall_density_per_atom": 0.54, "Hall_mobility_for_each_nm_of_path_cm2_V_s": 1.36}, "r²SCAN with spin–orbit coupling": {"sign": "as of electrons", "Hall_density_1e22_per_cm3": 3.82, "Hall_density_per_atom": 0.532, "Hall_mobility_for_each_nm_of_path_cm2_V_s": 1.39}}, "by_band_in_r²SCAN_for_equal_paths": {"about": "The bands near the Fermi level, upwards in energy, but for those with next to no part. Two that a screw axis sticks together on a face of the zone count as one.", "bands": [{"percent_of_the_conductivity": 41.0, "part_of_the_mean_Hall_coefficient_1e-10_m3_C": 1.97}, {"percent_of_the_conductivity": 59.0, "part_of_the_mean_Hall_coefficient_1e-10_m3_C": -3.58}, {"percent_of_the_conductivity": 0.0, "part_of_the_mean_Hall_coefficient_1e-10_m3_C": -0.016}]}, "magnetoresistance": {"about": "The rise of the resistivity in a field, in % and to no finer than 0.001, for equal paths. It depends only on the field times the path. A mean is over fields and currents along x, y and z. These values have no lab check.", "transverse_mean": {"r²SCAN": {"100 T nm": 2.7, "1000 T nm": 60.0}, "PBEsol": {"100 T nm": 2.9, "1000 T nm": 61.0}, "LAK": {"100 T nm": 2.7, "1000 T nm": 59.0}, "HSE06": {"100 T nm": 2.6, "1000 T nm": 56.0}, "r²SCAN with spin–orbit coupling": {"100 T nm": 3.9, "1000 T nm": 76.0}}, "longitudinal_mean": {"r²SCAN": {"100 T nm": 1.4, "1000 T nm": 26.0}, "PBEsol": {"100 T nm": 1.4, "1000 T nm": 26.0}, "LAK": {"100 T nm": 1.4, "1000 T nm": 27.0}, "HSE06": {"100 T nm": 1.4, "1000 T nm": 27.0}, "r²SCAN with spin–orbit coupling": {"100 T nm": 1.4, "1000 T nm": 23.0}}, "in_r²SCAN_at_100_T_nm": {"field along x": {"current along x": 1.1, "current along y": 2.9, "current along z": 3.7}, "field along y": {"current along x": 1.4, "current along y": 1.2, "current along z": 2.9}, "field along z": {"current along x": 2.4, "current along y": 3.0, "current along z": 1.9}}}, "Fermi_surface": {"r²SCAN": {"rho_lambda_1e-16_ohm_m2": {"along a": 9.43, "along b": 12.4, "along c": 14.0, "mean": 11.6}, "mean_speed_1e5_m_s": 4.11, "ballistic_conductance_1e15_S_m2": {"(001)": 0.576, "(100)": 0.731, "(010)": 0.619, "(110)": 0.649, "(101)": 0.672, "(011)": 0.613, "(111)": 0.636}}, "PBEsol": {"rho_lambda_1e-16_ohm_m2": {"along a": 9.07, "along b": 12.7, "along c": 13.9, "mean": 11.5}, "mean_speed_1e5_m_s": 3.75, "ballistic_conductance_1e15_S_m2": {"(001)": 0.579, "(100)": 0.747, "(010)": 0.606, "(110)": 0.648, "(101)": 0.686, "(011)": 0.602, "(111)": 0.635}}, "LAK": {"rho_lambda_1e-16_ohm_m2": {"along a": 9.66, "along b": 12.1, "along c": 14.0, "mean": 11.6}, "mean_speed_1e5_m_s": 4.27, "ballistic_conductance_1e15_S_m2": {"(001)": 0.574, "(100)": 0.721, "(010)": 0.629, "(110)": 0.652, "(101)": 0.664, "(011)": 0.621, "(111)": 0.638}}, "HSE06": {"rho_lambda_1e-16_ohm_m2": {"along a": 10.0, "along b": 12.3, "along c": 13.8, "mean": 11.8}, "mean_speed_1e5_m_s": 5.24, "ballistic_conductance_1e15_S_m2": {"(001)": 0.575, "(100)": 0.704, "(010)": 0.621, "(110)": 0.638, "(101)": 0.652, "(011)": 0.614, "(111)": 0.627}}, "r²SCAN with spin–orbit coupling": {"rho_lambda_1e-16_ohm_m2": {"along a": 9.5, "along b": 12.5, "along c": 14.4, "mean": 11.8}, "mean_speed_1e5_m_s": 4.07, "ballistic_conductance_1e15_S_m2": {"(001)": 0.562, "(100)": 0.723, "(010)": 0.611, "(110)": 0.643, "(101)": 0.662, "(011)": 0.605, "(111)": 0.629}}}, "at_0_K": {"Hall_coefficient_1e-10_m3_C": {"r²SCAN": {"equal_mean_free_paths": {"field along a": -2.33, "field along b": -0.775, "field along c": -0.577, "mean": -1.23}, "equal_relaxation_times": {"field along a": -2.87, "field along b": -2.57, "field along c": -1.91, "mean": -2.45}}}, "largest_change_of_a_component_with_finer_meshes_and_sheets_in_r²SCAN": {"equal_mean_free_paths": {"1e-10_m3_C": 0.004, "percent_of_the_largest_component": 0.2}, "equal_relaxation_times": {"1e-10_m3_C": 0.006, "percent_of_the_largest_component": 0.2}}}, "copper_calculated_likewise": {"Hall_coefficient_at_295_K_1e-10_m3_C": {"with_the_phonons'_scattering": {"r²SCAN": -0.399, "PBEsol": -0.389, "RPBE": -0.477}, "equal_mean_free_paths": {"r²SCAN": -0.357, "PBEsol": -0.358, "LAK": -0.35, "HSE06": -0.375}, "equal_relaxation_times": {"r²SCAN": -0.452, "PBEsol": -0.453, "LAK": -0.444, "HSE06": -0.472}}, "transverse_magnetoresistance_at_100_T_nm_percent": {"r²SCAN": 0.027, "PBEsol": 0.027, "LAK": 0.027, "HSE06": 0.028}}, "structure_in_r²SCAN": {"conventional_cell": {"lengths_A": [6.39, 3.4034, 7.6927], "angles_deg": [90.0, 90.0, 90.0]}, "primitive_vectors_A": [[6.39, 0.0, 0.0], [0.0, 3.4034, 0.0], [0.0, 0.0, 7.6927]], "fractional_sites": [["Nb", 0.039, 0.25, 0.1683], ["Nb", 0.461, 0.75, 0.6683], ["Nb", 0.961, 0.75, 0.8317], ["Nb", 0.539, 0.25, 0.3317], ["V", 0.136, 0.25, 0.5574], ["V", 0.364, 0.75, 0.0574], ["V", 0.864, 0.75, 0.4426], ["V", 0.636, 0.25, 0.9426], ["P", 0.2604, 0.25, 0.8607], ["P", 0.2396, 0.75, 0.3607], ["P", 0.7396, 0.75, 0.1393], ["P", 0.7604, 0.25, 0.6393]]}, "notes_on_the_results": {"doubts": ["In HSE06 the program warned of a possible lower state, with a gap or unpaired spins, though true metals can get that warning too. None was searched for."]}, "run_times": ["r²SCAN relaxation of the crystal, with a search for lower electronic states, in our DFT code (12 atoms): 259 s on 32 vCPUs (AMD EPYC 9755).", "r²SCAN Fermi sheets at 295 K, with their orbits in a magnetic field, in our DFT code, in which at least one calculation stopped for want of memory: 235 s on 16 vCPUs (Intel Xeon).", "r²SCAN Fermi sheets at 295 K, with their orbits in a magnetic field, in our DFT code (12 atoms): 143 s on 16 vCPUs (Intel Xeon).", "r²SCAN Fermi sheets at 0 K, with their orbits in a magnetic field, in our DFT code, 2 runs (12 atoms): 34 to 124 s each on 16 vCPUs (AMD EPYC 9R45, Intel Xeon).", "PBEsol Fermi sheets at 295 K, with their orbits in a magnetic field, in our DFT code, in which at least one calculation stopped for want of memory: 199 s on 16 vCPUs (Intel Xeon).", "PBEsol Fermi sheets at 295 K, with their orbits in a magnetic field, in our DFT code (12 atoms): 88 s on 16 vCPUs (AMD EPYC).", "LAK Fermi sheets at 295 K, with their orbits in a magnetic field, in our DFT code, in which at least one calculation stopped for want of memory: 81 s on 16 vCPUs (AMD EPYC).", "LAK Fermi sheets at 295 K, with their orbits in a magnetic field, in our DFT code (12 atoms): 67 s on 16 vCPUs (AMD EPYC).", "HSE06 Fermi sheets at 295 K, with their orbits in a magnetic field, in our DFT code, in which at least one calculation stopped for want of memory: 173 s on 16 vCPUs (Intel Xeon).", "HSE06 Fermi sheets at 295 K, with their orbits in a magnetic field, in our DFT code (12 atoms): 119 s on 16 vCPUs (Intel Xeon).", "r²SCAN with spin–orbit coupling Fermi sheets at 295 K, with their orbits in a magnetic field, in our DFT code, in which at least one calculation stopped for want of memory: 410 s on 16 vCPUs (AMD EPYC).", "r²SCAN with spin–orbit coupling Fermi sheets at 295 K, with their orbits in a magnetic field, in our DFT code (12 atoms): 409 s on 16 vCPUs (Intel Xeon).", "r²SCAN Fermi sheets at 295 K, for the sum over their triangles, in our DFT code (12 atoms): 648 s on 16 vCPUs (AMD EPYC).", "PBEsol Fermi sheets at 295 K, for the sum over their triangles, in our DFT code (12 atoms): 33 s on 16 vCPUs (AMD EPYC).", "LAK Fermi sheets at 295 K, for the sum over their triangles, in our DFT code (12 atoms): 43 s on 16 vCPUs (AMD EPYC).", "HSE06 Fermi sheets at 295 K, for the sum over their triangles, in our DFT code (12 atoms): 308 s on 16 vCPUs (AMD EPYC).", "r²SCAN with spin–orbit coupling Fermi sheets at 295 K, for the sum over their triangles, in our DFT code, 2 runs (12 atoms): 179 to 3,519 s each on 16 vCPUs (Intel Xeon)."]}